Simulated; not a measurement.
{"formula": "VMnCoGe", "space_group": "F-43m", "property": "relaxed structure and formation energy", "method": {"name": "r²SCAN", "program": "dft", "known_error": "On magnetic metals in our tests, it missed measured formation enthalpies by 0.08 eV per atom and volumes by 2% on average. Its competing phases and elements may have used any of our builds. Put on one zero, their energies agreed within 0.13 meV per atom in nine of ten, but about one magnetic run in fifty ended in another state."}, "notes": ["A learned potential took the relaxation's first steps, and DFT finished it. No distortion of lower symmetry was looked for, except any that an order of spins or orbitals brings, so the crystal may be unstable against one.", "The hull is built from a list of measured and predicted phases of these elements, in the same method. Most of those were relaxed by a learned potential and then loosely by DFT, which in a few left the potential's cell as it was.", "In our tests the cohesive energies of 22 transition metals missed by 0.4 eV per atom on average, and a compound carries its elements' errors in proportion.", "The states at the Fermi level are averaged over about 0.1 eV.", "Our list of phases has no other structure of this formula, so none was compared.", "r²SCAN puts the magnetic metals Cr, Fe and Co too low in energy beside many of their compounds, so one that has been made can seem unstable, most of all where that element is among its competing phases. In our tests, the formation energies of CoSb, Co₂P, Zr₂Co, HfCo₂, FeGe, FeSi and Cr₃Si lay about 0.1 to 0.2 eV per atom above measured ones, but those of Pt's alloys with Cr or Fe (CrPt₃, FePt, FePt₃ and Fe₃Pt) lay about as far below.", "r²SCAN can give a metal moments that are too large, or that the real one lacks, and can choose the wrong order."], "caution": "Some of these results are doubtful; see the notes after them.", "values": {"formation_energy_eV_per_atom": -0.165, "energy_above_hull_meV_per_atom": 157, "cohesive_energy_eV_per_atom": 4.29, "band_gap_eV": 0.0, "states_at_fermi_level_per_eV_per_atom": 0.48, "unenhanced_sommerfeld_coefficient_mJ_per_K2_per_mol_of_atoms": 1.12, "density_g_per_cm3": 8.29, "volume_Å3_per_atom": 11.9, "magnetic_order": "antiferromagnetic", "kind_of_order_is_decided_in_this_method": true, "net_moment_μB_per_formula_unit": 0.0, "dimensions_of_bonding": 3, "is_polar": false, "nearest_neighbours_Å": {"Mn–Ge": 2.49, "V–Co": 2.49, "V–Mn": 2.49}, "neighbours": {"V": "4 Mn at 2.49 Å, 4 Co at 2.49 Å and 6 Ge at 2.88 Å", "Mn": "4 Ge at 2.49 Å, 4 V at 2.49 Å and 6 Co at 2.88 Å", "Co": "4 V at 2.49 Å, 4 Ge at 2.49 Å and 6 Mn at 2.88 Å", "Ge": "4 Mn at 2.49 Å, 4 Co at 2.49 Å and 6 V at 2.88 Å"}, "lowest_mixture_of_other_formulas": [{"formula": "VCoGe", "space_group": "F-43m", "share_of_atoms": 0.469, "formation_energy_eV_per_atom": -0.375, "structure_is_from": "Alexandria"}, {"formula": "Mn2Co", "space_group": "I4/mmm", "share_of_atoms": 0.281, "formation_energy_eV_per_atom": -0.227, "structure_is_from": "our own calculations"}, {"formula": "V5Ge3", "space_group": "I4/mcm", "share_of_atoms": 0.15, "formation_energy_eV_per_atom": -0.422, "structure_is_from": "the Materials Project"}, {"formula": "Mn5Ge3", "space_group": "P6_3/mcm", "share_of_atoms": 0.1, "formation_energy_eV_per_atom": -0.193, "structure_is_from": "the Materials Project"}], "energy_above_that_mixture_meV_per_atom": 157}, "structure": {"cell": {"a": 5.752}, "sites": [["V", "4a", 0, 0, 0], ["Mn", "4c", 0.25, 0.25, 0.25], ["Co", "4d", 0.75, 0.75, 0.75], ["Ge", "4b", 0.5, 0.5, 0.5]], "relaxed_in": "r²SCAN", "before_relaxation": {"source": "a calculated one from the Open Quantum Materials Database", "space_group": "F-43m", "cell": {"a": 5.725}, "sites": [["V", "4a", 0, 0, 0], ["Mn", "4c", 0.25, 0.25, 0.25], ["Co", "4d", 0.75, 0.75, 0.75], ["Ge", "4b", 0.5, 0.5, 0.5]]}}, "notes_on_the_results": {"notes": ["The formation energy is relative to bcc V, antiferromagnetic δ-Mn (lower in r²SCAN than its usual form), ferromagnetic fcc Co (lower in r²SCAN than its usual form) and diamond Ge.", "In its magnetic order, a distortion strains the crystal by up to 2.8%, which is averaged out in the structure that is given."]}, "run_times": {"relaxation_and_ground_state": ["The learned potential PET-OMat, first guess at the structure, which DFT may not use (4 atoms): 11 s on 4 vCPUs (AMD EPYC).", "r²SCAN single point, 3 runs (4 atoms, spin-polarised): from 6 s (6×6×6 k-mesh) to 8 s (1,024 k-points, light settings) on 4 vCPUs (AMD EPYC), summing to 21 s.", "r²SCAN relaxation, 2 runs (4 atoms, 9×9×9 k-mesh, spin-polarised): 7 s (5 steps) and 8 s (8 steps) on 4 vCPUs (AMD EPYC).", "r²SCAN relaxation, 7 runs (spin-polarised): from 6 s (4 atoms, 16×16×16 k-mesh, 4 steps) to 54 s (8 atoms, 2,048 k-points, 4 steps) on 16 vCPUs, summing to 1.9 min.", "r²SCAN single point, 17 runs: from 3 s (4 atoms, 1,024 k-points, light settings) to 19 s (8 atoms, 512 k-points, spin-polarised, light settings) on 4 vCPUs (AMD EPYC), summing to 2.1 min.", "r²SCAN single point, 2 runs (8 atoms, 2,048 k-points, spin-polarised): 11 to 15 s each on 16 vCPUs (AMD EPYC).", "r²SCAN single point with band energies (8 atoms, 864 k-points, bands at 205 k-points, spin-polarised): 12 s on 16 vCPUs (AMD EPYC).", "Together these used 52 vCPU-minutes."]}}